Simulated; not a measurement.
{"formula": "Ba3O2(PO4)", "space_group": "Cm", "property": "refractive index and optical absorption", "method": {"name": "r²SCAN by independent particles, moved to HSE06's gap, without excitons, local fields, phonons or spin–orbit coupling", "program": "dft", "known_error": "We have no test on magnets, and in our tests on 54 other crystals with direct gaps over 1.2 eV, it missed the refractive index measured below the gap by 3% on average."}, "notes": ["In a magnet one shift for all transitions is crude, and those within an ion's own shell, which colour many such crystals, are missing. Local fields, which are strong in a molecule or a molecular ion, would lower the index most along its bonds, and can halve the birefringence.", "The onsets share the error of HSE06's gap. We have no test on such magnets, and in our tests on 44 magnetic insulators of 3d metals HSE06 missed the measured gap by 0.7 eV on average.", "The remaining notes are on the crystal's structure and ground state.", "Where the moments lie on non-metals, the gap in r²SCAN can be far narrower than a hybrid functional's.", "r²SCAN can choose the wrong magnetic order, or give one to a crystal that really has none."], "caution": "The crystal's structure or ground state is in some doubt; see the notes after the results.", "values": {"refractive_index_at_long_wavelengths": 1.84, "electronic_permittivity": 3.39, "refractive_index_at_589_nm": 2.11, "refractive_index_at_589_nm_by_polarisation": {"along a": 1.73, "along b": 1.76, "perpendicular to the ab plane": 2.7}, "birefringence_at_long_wavelengths": 0.384, "birefringence_at_589_nm": 0.975, "abbe_number": null, "onset_of_direct_absorption_at_1_per_μm_eV": 2.42, "onset_above_band_gap_eV": 0.0, "onset_of_direct_absorption_at_10_per_μm_eV": 2.44, "direct_absorption_at_589_nm_per_μm": 0, "efficiency_of_an_ideal_solar_cell_0.5_μm_thick_by_direct_absorption_percent": 13.6}, "structure": {"cell": {"a": 13.269, "b": 10.46, "c": 5.514, "beta": 90.54}, "sites": [["Ba", "2a", 0, 0, 0], ["Ba", "2a", 0.2146, 0, 0.5056], ["Ba", "4b", 0.0029, 0.3059, 0.4736], ["Ba", "4b", 0.2311, 0.3041, 0.9773], ["P", "2a", 0.4147, 0, 0.9303], ["P", "2a", 0.8108, 0, 0.4425], ["O", "2a", 0.4065, 0, 0.2103], ["O", "2a", 0.5258, 0, 0.8457], ["O", "2a", 0.7006, 0, 0.3462], ["O", "2a", 0.8149, 0, 0.7223], ["O", "4b", 0.1048, 0.1637, 0.757], ["O", "4b", 0.1172, 0.1618, 0.2162], ["O", "4b", 0.3616, 0.1206, 0.8239], ["O", "4b", 0.3652, 0.3789, 0.3453]], "relaxed_in": "r²SCAN", "starting_structure": "a calculated one from the Alexandria database"}, "ground_state": {"method": "r²SCAN", "program": "dft", "energy_above_hull_meV_per_atom": 115, "magnetic_order": "antiferromagnetic"}, "notes_on_the_results": {"notes": ["Every transition is moved up by 0.93 eV, which makes the least direct gap 2.42 eV, as in HSE06. That is also its band gap, to within 0.02 eV.", "The transition across r²SCAN's least direct gap is weak: its Kane energy 2|p|²/m is 0.19 eV, as a mean over polarisations. That is summed over the 2 transitions within about 0.03 eV of the lowest. No transition at that point up to 3.0 eV higher has a mean Kane energy of 1 eV. But absorption is strong just above that gap, so the transition across the least direct gap doesn't describe the edge.", "Some polarisation reaches 1 per μm at 2.42 eV, and at 2.50 eV all of them do, a spread of 0.09 eV. The first polarisation lies along c and the last at 13° from a, 86° apart.", "Up to 9 eV, the mean ε₂, smoothed by 0.1 eV, has peaks of 5.6 at 2.6 eV and 0.16 at 4.8 eV.", "The mean index rises by 0.6033 from 656 to 486 nm, for an Abbe number of 1.9, which doesn't count, since the crystal absorbs at or near those wavelengths.", "Sunlight (AM1.5G) offers 7.3 mA/cm² above the band gap of 2.41 eV, of which a film 500 nm thick on a mirror, with no reflection at its front, absorbs 7.0. With only the radiative loss of a perfect absorber with that gap, a film's efficiency would be 13.6%.", "The remaining notes are on the crystal's structure and ground state.", "The crystal's relaxation began in space group Cmc2_1 with 20 atoms in the primitive cell, and didn't keep that symmetry.", "Against the structure on which the magnetic orders were first compared, the lowest one's relaxation strains the crystal by up to 1.1% and shifts atoms by up to 0.12 Å."]}, "run_times": {"this_property": ["HSE06 single point with band energies (40 atoms, 8 k-points, bands at 5 k-points, spin-polarised): 92 s on 32 vCPUs (AMD EPYC).", "r²SCAN single point with independent-particle optics (40 atoms, 128 k-points, 64-point k-mesh for the optics, 350 bands, k·p interpolation between the k-points, spin-polarised): 11 min on 16 vCPUs (AMD EPYC).", "r²SCAN single point with independent-particle optics (40 atoms, 128 k-points, 1 k-point for the optics, 115 empty bands, spin-polarised): 22 min on 16 vCPUs (AMD EPYC).", "Together these used 9.5 vCPU-hours."]}}